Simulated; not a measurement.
{"formula": "K4Au2IBr", "space_group": "P2/m", "property": "orbital make-up of the electronic states", "method": {"name": "r²SCAN+rVV10, with Löwdin's projections of the states", "program": "our DFT code", "known_error": "In our tests on 61 crystals, our DFT code and VASP agreed within 0.05 eV on a centre and 1 point on a share nine times in ten, but another choice of orbitals often changes a share by 10 to 60% of itself, and typically moves a centre by 0.1 eV, or by 0.3 for an early metal's d and 0.7 for a metal's p."}, "notes": ["Our DFT code projects the states on free atoms' orbitals, made orthogonal by Löwdin's method, and our own script averages over energy, so counts and shares are approximate.", "A shell's centre is the mean energy of the middle 80% of its filled states, over all its element's atoms, and its marks are the means around their 10% and 90% points. Its count includes its share of the bonds, so a formally empty shell has one too.", "Energies are from the valence-band top, and states are counted down to −12 eV, or −17 for K 3p, I 5p and Br 4p. A shell may have gaps between its marks, so its centre is a mean and needn't be a level. Weight in a distant band can pull a mark far out, and the centre too.", "The shares of the highest filled and the lowest empty state are means over any states that are degenerate with them. Those within 0.3 eV can differ, since a flatter band nearby can outweigh that state.", "These states are calculated without spin–orbit coupling, which would split Au 5d, Br 4p and I 5p.", "The remaining notes are on the crystal's structure and ground state.", "In our tests on compounds of Rh, Ir, Pd, Pt or Au with oxygen or a halogen, the gap in r²SCAN+rVV10 was typically 30 to 50% narrower than HSE06's, which may itself be too wide."], "caution": "Some of these results are doubtful; see the notes after them.", "structure": {"cell": {"a": 8.166, "b": 4.712, "c": 8.226, "beta": 109.3}, "sites": [["K", "2m", 0.2618, 0, 0.7578], ["K", "2n", 0.2585, 0.5, 0.2488], ["Au", "1a", 0, 0, 0], ["Au", "1e", 0.5, 0.5, 0], ["I", "1f", 0, 0.5, 0.5], ["Br", "1g", 0.5, 0, 0.5]], "relaxed_in": "r²SCAN+rVV10", "starting_structure": "a calculated one from the Alexandria database"}, "values": {"filled_shells": {"K 3p": {"electrons_per_atom": 6.0, "centre_eV": -12.64, "lower_mark_eV": -12.7, "upper_mark_eV": -12.6}, "Au 5d": {"electrons_per_atom": 9.9, "centre_eV": -1.21, "lower_mark_eV": -1.4, "upper_mark_eV": -1.0}, "I 5p": {"electrons_per_atom": 5.7, "centre_eV": -1.19, "lower_mark_eV": -1.8, "upper_mark_eV": -0.7}, "Br 4p": {"electrons_per_atom": 5.8, "centre_eV": -1.61, "lower_mark_eV": -1.9, "upper_mark_eV": -1.1}}, "shares_within_0.3_eV_of_the_valence_band_top_percent": {"I 5p": 5, "Au 5d": 3, "Br 4p": 1, "the rest": 91}, "shares_within_0.3_eV_of_the_conduction_band_bottom_percent": {"I 5p": 1, "Br 4p": 1, "the rest": 98}, "shares_of_the_highest_filled_state_percent": {"I 5p": 4, "Au 5d": 4, "the rest": 92}, "shares_of_the_lowest_empty_state_percent": {"the rest": 100}}, "ground_state": {"method": "r²SCAN+rVV10", "program": "our DFT code", "energy_above_hull_meV_per_atom": 78, "magnetic_order": "none"}, "notes_on_the_results": {"notes": ["The highest energy at which K 3p holds most of the states is −12.45 eV, and the next band begins 1.25 eV above that.", "The rest of the states lies in shells that aren't named, such as most elements' outer s, or in no orbital, as between the atoms. At the valence-band top and conduction-band bottom it is so large that the named shells are a poor description. Most metals' empty p shells aren't projected on, so their neighbours' counts and shares take in part of that weight."]}, "run_times": {"this_property": ["Our DFT code, r²SCAN+rVV10 single point with density of states (8 atoms, 96 k-points, 672-point k-mesh for the density of states): 41 s on 16 vCPUs (Intel Xeon)."]}}